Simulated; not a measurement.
{"formula": "Al2AsP", "space_group": "P-4m2", "property": "point defect", "of": {"defect": "interstitial As"}, "method": {"name": "r²SCAN supercell at one k-point, searched from several starting structures in PBEsol, corrected for its size, and set against HSE06's band edges", "program": "VASP 6.6.1, with our DFT code for the band edges and the permittivity, and pydefect 0.10.1 for the correction"}, "notes": ["Charges from +3 to −3 were calculated, in a supercell of 48 atoms whose images lie 10.4 Å apart. There, at one mean-value k-point, away from Γ, VASP relaxed 57 defect structures with PBEsol, and then, with r²SCAN, the best at each charge that the defect held. A relaxation stops, often at its first step in the second functional, once it is predicted to gain under 4 meV more in the first or 8 meV in the second, and that gain is counted. One that runs out of steps may have up to 50 meV left. The size correction (after Kumagai and Oba) uses a static permittivity of 9.8 to 9.9 by axis.", "The remaining notes are on the crystal's structure and ground state.", "The gap in r²SCAN is typically 20 to 30% too narrow, by our tests."], "caution": "Some of these results are doubtful; see the notes after them.", "values": {"host_band_gap_eV": 1.92, "stable_charges": [3, 1, 0, -1], "further_charges_may_be_stable": true, "transition_levels": [{"charges": "+3/+1", "above_valence_band_eV": 0.26, "below_conduction_band_eV": 1.66}, {"charges": "+1/0", "above_valence_band_eV": 0.95, "below_conduction_band_eV": 0.97}, {"charges": "0/-1", "above_valence_band_eV": 1.19, "below_conduction_band_eV": 0.73}], "formation_energy_with_fermi_level_at_valence_band_top_eV": {"+3": 2.04, "+2": 2.3, "+1": 2.55, "0": 3.5, "-1": 4.68}, "formation_energy_with_fermi_level_in_mid_gap_eV": 3.5, "growth_for_these_energies": {"favours_the_defect": "most", "chemical_potentials_from_elements_at_0_K_eV": {"As": 0.0}, "in_equilibrium_with": ["the phases into which the crystal would decompose, in its place", "elemental As"]}, "opposite_growth": {"chemical_potentials_from_elements_at_0_K_eV": {"As": -1.25}, "in_equilibrium_with": ["the phases into which the crystal would decompose, in its place", "elemental Al", "solid AlAs from the Materials Project"], "adds_to_formation_energy_eV": 1.25}, "unpaired_electrons": {"+3": 0, "+1": 0, "0": 1, "-1": 0}}, "structure": {"cell": {"a": 3.943, "c": 5.578}, "sites": [["Al", "2g", 0, 0.5, 0.2581], ["As", "1a", 0, 0, 0], ["P", "1c", 0.5, 0.5, 0.5]], "relaxed_in": "r²SCAN", "starting_structure": "a calculated one, made by putting other elements into a structure from the Materials Project or the Crystallography Open Database and relaxing it with the learned potential PET-OMat"}, "ground_state": {"method": "r²SCAN", "program": "our DFT code", "energy_above_hull_meV_per_atom": 7, "magnetic_order": "none"}, "notes_on_the_results": {"notes": ["Aligned by the mean electrostatic potential, HSE06's valence-band top lies 0.28 eV below r²SCAN's, and its conduction-band bottom 0.05 eV above r²SCAN's, whose gap is 1.59 eV with the supercell's settings. Unless it is said below, a deep level stays put while those edges move, so its depth changes by that edge's shift.", "The level (+3/+1) takes more than one electron at once, but there the charge +2 lies 0.01 eV higher, so near that a negative U isn't shown.", "At a charge of −1, it has 4 Al at 2.42 to 2.48 Å, and one P atom has moved 3.3 Å away from it. At a charge of 0, with one unpaired electron and 65% of the atoms' spin on two P, it has 4 Al at 2.45 Å, and one P atom has moved 3.3 Å away from it. At a charge of +1, it has 1 Al at 2.30 Å and 2 As at 2.42 Å, and one Al atom has moved 1.0 Å away from it. At a charge of +3, it has 4 Al at 2.66 to 2.69 Å, 2 P at 2.74 to 2.78 Å and 4 As at 2.76 to 2.80 Å.", "These energies put the crystal 7 meV per atom above its competing phases of other formulas, which is within the functional's error, so it is taken as level with them, which narrows the chemical potentials' range or fixes them.", "At a charge of +1 the defect can capture an electron from the conduction-band bottom, which frees 0.97 eV. Its luminescence isn't settled, since the runs of the two charges have the added atom or a neighbour in quite different places, which may be other forms, or only other sites of the same kind, so these numbers are only for information. The atoms then move, and give 1.11 eV to phonons, which is more than that, so it gives off no light. Of that relaxation, 0.05 eV is the correction for the cell's size, mostly for the ions' polarisation beyond it. The motion and its forces are only those within the cell. By the forces that set off that motion, the phonons' mean energy is 7 meV, and so the Huang–Rhys factor is 154. The two states' parabolas cross 0.00 eV up, which is the classical barrier to capture without light. Any error in HSE06's gap passes into these energies. The atoms' path between the two charges isn't known, so the phonons' energy, the Huang–Rhys factor and the barrier can't be trusted.", "That near the valence-band top, and at so high a charge, (+3/+1) may not lie in the gap at all, given the error of the correction for the cell's size. The search stops at a charge of +3, though the defect has more electrons to lose. So a level may be missing, and the formation energy too high where the Fermi level is low. At charges of +3, +1, −1 and −3, 15 of the structures began with this As exchanged with a nearby P. Low-lying results were relaxed at neighbouring charges too. The promising ones were relaxed with r²SCAN too, and were to count only where they lay over 0.05 eV below the best other structure. In VASP's runs with r²SCAN, those led to a lower structure than the rest of the search did, by 0.23 eV at 0, 0.25 eV at −1, 0.51 eV at −2 and 0.65 eV at −3. At 0, −1, −2 and −3 this As has taken the place of one P, and lies 0.09 to 0.32 Å from that site. So the defect is there really As on P's site, with an interstitial P 3.03 to 3.39 Å away. At 0 that P has 1 P at 2.11 Å and 3 Al at 2.28 to 2.57 Å. At −1 that P is bonded to one of the host's P, at 2.18 Å. No barrier between the forms was calculated, so a higher one may persist, with other levels. Not every stable charge has that form, and a level between two forms holds only in equilibrium, since the atoms have to change places. At +1 a structure with this As on P's site and one with it sharing Al's site are about equally low, so which of them the defect takes is uncertain. The distortions that might trap a carrier at −1 were sought only on the As and the atoms nearest it, which needn't include the displaced P. Once this As has the site of one P, and that atom lies about 4.3 Å away or more, the two are taken as separate defects, and aren't counted here. Those may together cost less.", "Where this defect's charge is −2 or −3, an atom has left its site, or a carrier lies some way off, so the defect has no clear centre. The size correction's point charge is then put at whichever of several places, among the defect's parts, makes the correction largest. One point charge describes so extended a defect only roughly, so those energies and their levels are less sure.", "With the Fermi level at the valence-band top, the formation energy is 8.44 eV at a charge of −2 and 11.07 eV at −3. By these runs those charges are never stable, and in a larger cell the defect may not keep them.", "The size correction reaches 2.2 eV, so the energy at a charge of +3 is less sure. The level (+3/+1) lies inside r²SCAN's own valence band, and would leave the gap if it moved with that edge to HSE06's. Each charge's spin was chosen at a k-point that splits degenerate levels, and in PBEsol unless another came close there, so a higher one may be the true one. Only its likeliest places were calculated, so a lower one may have been missed. Only the nearest neighbours are listed, so longer bonds may be left out.", "Another form of this crystal is 3 meV per atom lower, so this one may be unstable to a distortion that this supercell can't hold.", "Any figure here that rests on the energy at a charge of −2 or −3 may be only rough. The size correction takes the defect for one point charge, which fits at least one of its states there poorly."], "on_the_method": {"known_error": "This sort of defect wasn't checked systematically, but donors' levels deeper than 0.1 eV were 0.4 eV from measured ones on average, and anion vacancies' 0.6 eV; formation energies were 0.5 eV off for Schottky and Frenkel pairs, nearly all in halides, and a like calculation of neutral oxygen vacancies was 0.8 eV off."}}, "run_times": {"this_property": ["Our DFT code, r²SCAN single point (4 atoms, 96 k-points): 5 s on 4 vCPUs (AMD EPYC).", "Our DFT code, HSE06 single point (4 atoms, 108 k-points): 10 s on 16 vCPUs (AMD EPYC).", "Our DFT code, r²SCAN single point with band energies (4 atoms, 216 k-points, bands at 4 k-points): 6 s on 4 vCPUs (AMD EPYC).", "Our DFT code, r²SCAN DFPT Γ-point phonons, permittivity and Born charges with their ground state (4 atoms, 245 k-points, 700-point k-mesh for the density and further k-points of its own for the field's response): 57 s on 4 vCPUs (AMD EPYC).", "pydefect, finite-size charge corrections, 73 runs: 2 to 4 s each on 4 vCPUs, summing to 3.1 min.", "Its runs, timed or not, include those on the perfect crystal, and any on an element, but not those behind its hull of competing phases."]}}